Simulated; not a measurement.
{"formula": "ScPd7As2", "space_group": "I4/mmm", "property": "optical response and colour of a metal", "method": {"name": "r²SCAN", "program": "dft", "known_error": "In our tests on 21 metals, its reflectance near 633 nm missed the measured one by 4 percentage points in the median, but by 19 to 28 in copper, TiN and AuAl₂, and in an earlier test by 38 in VN."}, "notes": ["The spectrum is that of independent particles, without local fields or spin–orbit coupling. The free electrons' damping isn't calculated, but taken as 0.1 eV. The transitions between bands are smeared by 0.1 eV, and their lifetimes, which would smooth peaks and dips, are left out.", "A reflectance is a flat surface's at normal incidence, and the colour is that of its mirror reflection in daylight. They and ε are means over polarisations. The film is free-standing and has that mean ε, and the sunlight is AM1.5G. The sphere is far smaller than the wavelength, and a value for a range is a mean over photon energy.", "The lowest plasmon is taken as the first energy at which ε₁ rises through zero with an ε₂ under 2, or under 5 if that zero is sharp."], "structure": {"cell": {"a": 4.025, "c": 20.128}, "sites": [["Sc", "2a", 0, 0, 0], ["Pd", "2b", 0, 0, 0.5], ["Pd", "4d", 0, 0.5, 0.25], ["Pd", "8g", 0, 0.5, 0.0989], ["As", "4e", 0, 0, 0.3282]], "relaxed_in": "r²SCAN", "starting_structure": "a calculated one from the Alexandria database"}, "values": {"unscreened_plasma_energy_of_free_electrons_eV": 4.02, "least_unscreened_plasma_energy_over_polarisations_eV": 3.89, "polarisation_of_plasmon_and_onset": "none, as they are those of the mean ε", "lowest_plasmon_eV": null, "interband_onset_eV": null, "reflectance_percent": {"450 nm": 55, "550 nm": 56, "633 nm": 59, "650 nm": 59}, "permittivity_at_633_nm": {"ε1": -0.7, "ε2": 28}, "interband_ε2": {"0.5 eV": 42, "0.75 eV": 23, "1 eV": 17, "1.25 eV": 27, "1.5 eV": 27, "2 eV": 27, "3 eV": 11, "5 eV": 7.4}, "plasmonic_quality_−ε1/ε2_at_633_nm": 0.02, "colour_CIELAB": {"L*": 80, "a*": 3, "b*": 2, "C*": 4}, "sunlight_absorbed_by_an_opaque_piece_percent": 44, "daylight_through_a_10_nm_film_percent": 21, "width_of_hyperbolic_range_eV": 0.0, "absorption_of_a_small_sphere_in_water_um2_per_um3": {"400 to 700 nm": 15, "700 to 1350 nm": 4.4}, "mean_interband_ε2_from_800_to_2500_nm": 25}, "ground_state": {"method": "r²SCAN", "program": "dft", "energy_above_hull_meV_per_atom": 23, "magnetic_order": "none"}, "notes_on_the_results": {"notes": ["The free electrons' plasma energy is 4.02 eV (4.1 across c and 3.9 along c). The mean ε₁ first rises through zero at 0.90 eV, but with an ε₂ of 20 that is too damped to count as a plasmon. The mean ε has no plasmon up to 24 eV.", "Up to 8 eV, the mean ε₂ of the transitions between bands has a local peak of 30 at 1.8 eV. It is already over 1 at 0.3 eV, the lowest energy that is looked at, so no onset is given.", "At 633 nm, by axis, ε is −2.0 + 23i across c and 1.9 + 40i along c. Depending on the polarisation, it reflects 57% across c and 63% along c, a contrast of 6 points.", "The absorption of a small sphere of it in water has no strong, clear peak between 0.5 and 5 eV, but rises to 71 μm² per μm³ by 5 eV. The sphere's plasmon needs ε₁ near −3.5 and a small ε₂.", "From 3.12 eV to 3.77 eV, ε₁ is negative for one polarisation and positive for another, and that is the widest of several such stretches. But to count as hyperbolic it has to be larger in size than ε₂ in both, and no such range is 0.05 eV wide. Within that stretch it comes nearest at 3.64 eV, where ε is 0.77 + 11i across c and −1.0 + 7.5i along c."]}, "run_times": {"this_property": ["r²SCAN single point with independent-particle optics (10 atoms, 512 k-points, 176 bands, k·p interpolation between the k-points): 2.7 min on 4 vCPUs (AMD EPYC)."]}}